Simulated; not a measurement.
{"formula": "KMoF4", "space_group": "P-1", "property": "electric field gradients and quadrupole couplings", "method": {"name": "r²SCAN+U (U = 2.7 eV on Mo)", "program": "dft", "known_error": "In our tests on 74 crystals, none a known magnet or with a U, 83 quadrupole couplings lay typically 10% from the measured ones, but small ones can be far off, and in four salts with nearly degenerate d orbitals Fe's Mössbauer splittings were mostly 1.6 to 3 times too large."}, "notes": ["The gradients are for atoms at rest. Vzz is the tensor's principal value of largest size. A coupling is the size of eQVzz/h, for the isotope's tabulated quadrupole moment Q (Stone, IAEA, INDC(NDS)-0833, 2021). A site's number counts its element's sites in the structure's order.", "The gradients are those of the magnetic state, whose order, uneven filling of the orbitals or slight distortion can give a site a gradient or an asymmetry that the structure's symmetry forbids. Where it makes a site's atoms differ, the largest is given. An NQR line leaves out the hyperfine field of that order, which would split it.", "The remaining notes are on the crystal's structure and ground state.", "The gap in r²SCAN+U may be too narrow, but a U on Mo or W can also open a gap in a crystal that is really a metal.", "r²SCAN+U can choose the wrong magnetic order, or give one to a crystal that really has none."], "values": {"sites": {"K": {"Vzz_1e21_V_per_m2": 2.22, "asymmetry": 0.26, "Vzz_axis": "at 82° to its shortest bond (to F)", "isotope": "39K", "quadrupole_coupling_size_MHz": 3.23, "highest_NQR_line_MHz": 1.63}, "Mo1": {"Vzz_1e21_V_per_m2": -11.7, "asymmetry": 0.17, "isotope": "95Mo", "quadrupole_coupling_size_MHz": 6.25, "highest_NQR_line_MHz": 1.86}, "Mo2": {"Vzz_1e21_V_per_m2": -9.23, "asymmetry": 0.13, "isotope": "95Mo", "quadrupole_coupling_size_MHz": 4.91, "highest_NQR_line_MHz": 1.47}, "F1": {"Vzz_1e21_V_per_m2": 7.44, "asymmetry": 0.02}, "F2": {"Vzz_1e21_V_per_m2": 10.1, "asymmetry": 0.47}, "F3": {"Vzz_1e21_V_per_m2": 7.59, "asymmetry": 0.18}, "F4": {"Vzz_1e21_V_per_m2": 9.95, "asymmetry": 0.35}}}, "structure": {"cell": {"a": 5.167, "b": 5.759, "c": 7.118, "alpha": 73.95, "beta": 73.97, "gamma": 89.83}, "sites": [["K", "2i", 0.2215, 0.7118, 0.56], ["Mo", "1a", 0, 0, 0], ["Mo", "1e", 0.5, 0.5, 0], ["F", "2i", 0.0031, 0.061, 0.706], ["F", "2i", 0.1923, 0.3459, 0.9238], ["F", "2i", 0.3029, 0.4482, 0.3004], ["F", "2i", 0.3598, 0.8407, 0.907]], "relaxed_in": "r²SCAN+U (U = 2.7 eV on Mo)", "starting_structure": "a calculated one from the Alexandria database"}, "ground_state": {"method": "r²SCAN+U", "program": "dft", "energy_above_hull_meV_per_atom": 15, "magnetic_order": "antiferromagnetic"}, "notes_on_the_results": {"notes": ["The remaining notes are on the crystal's structure and ground state.", "The crystal lies 15 meV per atom above another structure of this formula, one from our own calculations in space group Cmcm."]}, "run_times": {"this_property": ["r²SCAN+U single point with electric field gradients (24 atoms, 120 k-points, spin-polarised): 44 s on 16 vCPUs (Intel Xeon)."]}}